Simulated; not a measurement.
{"formula": "Ti2Co2Pd", "space_group": "P4/mbm", "property": "magnetocrystalline anisotropy and orbital moments", "method": {"name": "r²SCAN with spin–orbit coupling, in the projected form, by second variation, summed by tetrahedra, without the spins' canting", "program": "dft", "known_error": "On 20 ferromagnetic metals in our tests, given their measured structures and orders, it had the measured easy direction for 16 and the anisotropy constant within a factor of two for 10, but another order can reverse its sign. r²SCAN has no unique form for spins that can tilt. On 60 random magnets with small cells, in the DFT code but with smearing, older PAW data and coarser k-meshes, the spin–orbit part in its multicollinear form, which we trust less, differed from the projected form's by a median of 21%, and had the other sign for 6."}, "notes": ["The anisotropy is for 0 K, and includes the dipolar energy. We haven't tested the orbital moments against measurements.", "The remaining notes are on the crystal's structure and ground state.", "r²SCAN puts the magnetic metals Cr, Fe and Co too low in energy beside many of their compounds, so one that has been made can seem unstable, most of all where that element is among its competing phases.", "r²SCAN can give a metal moments that are too large, or that the real one lacks, and can choose the wrong order."], "structure": {"cell": {"a": 6.768, "c": 2.958}, "sites": [["Ti", "4g", 0.1772, 0.6772, 0], ["Co", "4h", 0.378, 0.878, 0.5], ["Pd", "2b", 0, 0, 0.5]], "relaxed_in": "r²SCAN", "starting_structure": "a calculated one from the Alexandria database"}, "values": {"anisotropy_constant_MJ_per_m3": 0.22, "anisotropy_energy_meV_per_magnetic_atom": 0.046, "easy_axis": "c", "direction_is_clear_of_the_k_point_error": true, "orbital_moments_μB": {"spins along c": {"Ti": 0.003, "Co": 0.039}, "spins along a": {"Ti": -0.002, "Co": 0.039}}}, "ground_state": {"method": "r²SCAN", "program": "dft", "energy_above_hull_meV_per_atom": 126, "magnetic_order": "antiferromagnetic"}, "notes_on_the_results": {"notes": ["In the calculated order, spins are parallel out to 3.77 Å, and opposed in all of the Co–Co pairs at 3.80 Å and in all at 4.82 Å. The real crystal's pattern can be another.", "Spin–orbit coupling is added to the collinear state by second variation. In r²SCAN the spin moments within atomic spheres are Co ±1.08 μB.", "The easy axis is c. Spins at right angles to it, along a, cost 0.046 meV per magnetic atom more, so K = 0.220 MJ/m³, to within about 0.024 from the k-points and how they are summed.", "In meV per magnetic atom, the energy along a less that along c is made of +0.0330 from spin–orbit coupling in second variation with smearing, +0.0101 from removing the smearing and +0.0034 from the dipolar fields between the atoms (without a sample's shape). Half the change in each element's spin–orbit energy is Ti −0.0082, Co −0.0109, Pd +0.0500. That splits what two elements cause together equally between them, and would add up to the first part if second order were exact.", "Orbital moments are means over a site's atoms, projected on orthogonalised (Löwdin) atomic orbitals, in second variation, and positive where parallel to the atom's spin.", "The dipolar part is summed over the spin density of the run without spin–orbit coupling. It leaves out each atom's field on itself, taking an atom to be all the points that lie nearest to it. With touching spheres as the atoms, it would be +0.002 meV per magnetic atom, in place of +0.003.", "In its projected form, r²SCAN sees the spin density only along the direction that is being tested, so a tilt of the spins away from that direction has no exchange field. Symmetry lets the spins cant when they lie along some of these directions. The projected form leaves out the energy of that canting, which can exceed the whole anisotropy, and reverse its sign.", "The finest k-mesh has 2,592 points. The directions' energies are summed on it by tetrahedra, which have no smearing but converge more slowly with the k-mesh. The density, the spin and orbital moments and the elements' shares have a Gaussian smearing of 0.1 eV. The PAW data and the cutoff, of 561 eV, are the defaults of the DFT code."]}, "run_times": {"this_property": ["r²SCAN single point (10 atoms, 324 k-points, spin-polarised): 86 s on 4 vCPUs (Intel Xeon).", "NumPy and SciPy, dipolar sum over the spin density: 12 s on 4 vCPUs (Intel Xeon).", "r²SCAN single point with force-theorem magnetic anisotropy, continued from the converged state (10 atoms, 324 k-points, 2,592-point k-mesh for the non-self-consistent bands, spin-polarised): 14 min on 4 vCPUs (Intel Xeon).", "Together these used 64 vCPU-minutes."]}}